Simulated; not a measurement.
{"formula": "YbAs", "space_group": "Fm-3m", "property": "the elastic constants, and the bulk, shear and Young's moduli", "method": {"name": "small strains, starting from the crystal as relaxed in rev-vdW-DF2", "program": "VASP 6.6.1", "run_in": "rev-vdW-DF2", "as_run": ["VASP strained the relaxed crystal, in rev-vdW-DF2."], "in_general": "The cell is strained slightly along each independent direction, its atoms are relaxed, and the elastic constants are read from the stresses, in the ground state's own method and magnetic order. The moduli are Hill's means for a dense polycrystal at 0 K. They say how a perfect crystal gives at first, and nothing of when it yields or breaks. Our DFT code, VASP or ABINIT gives the forces and stresses, and our own scripts fit the constants to them. Outside our DFT code they also relax the atoms, and they correct VASP's stress for its cutoff."}, "notes": ["VASP strained the relaxed crystal, in rev-vdW-DF2."], "caution": "Some of these results are doubtful; see the notes after them.", "values": {"bulk_modulus_in_GPa": 62, "shear_modulus_in_GPa": 32, "Young's_modulus_in_GPa": 82}, "structure": {"cell": {"a": 5.759}, "sites": [["Yb", "4a", 0, 0, 0], ["As", "4b", 0.5, 0.5, 0.5]], "relaxed_in": "rev-vdW-DF2", "starting_structure": "a measured one from the Crystallography Open Database"}, "notes_on_the_results": {"notes": ["Elastic constants in GPa (atoms relaxed under strains of about 2%): C₁₁ = 157, C₁₂ = 14.9, C₄₄ = 17.7.", "A polycrystal, by Hill's mean: bulk modulus 62.3 GPa, shear modulus 32.1 GPa, Young's modulus 82.3 GPa, Poisson's ratio 0.28. The crystal is so anisotropic that the mean is only a rough guide, since Reuss's and Voigt's bounds put the shear modulus between 25.3 and 39.0 GPa."]}, "run_times": {"this_calculation": ["The learned potential PET-OMat, finite-difference Hessian to precondition DFT's relaxation, 2 runs (2 atoms): 1 s each on 4 vCPUs (Intel Xeon).", "VASP, rev-vdW-DF2 relaxation in a fixed cell for the elastic constants, 2 runs (2 atoms, 20×20×20 k-mesh, 1 step): 2.9 to 4.9 min each on 16 vCPUs (AMD EPYC).", "Together these used 2.1 vCPU-hours."]}}